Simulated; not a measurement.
{"formula": "BaAuGa2Si", "space_group": "Imm2", "property": "Mössbauer parameters", "of": {"nucleus": "197Au"}, "method": {"name": "r²SCAN", "program": "dft", "known_error": "Those of linear gold(I) were 11 to 38% too small, and those of square-planar gold(III) up to 1.9 mm/s off, most of all where the measured one is near zero."}, "notes": ["Spin–orbit coupling is left out, which can move the gradients at and beside Au. In our tests it moved some heavy elements' by next to nothing, and Bi's in Bi₂Se₃ by over half.", "Where the asymmetry is near 1, the signs and Vzz's axis say little.", "The line was fitted to shifts from −1.47 to +2.45 mm/s, so one outside that range may be further off."], "values": {"sites": {"Au": {"isomer_shift_mm_per_s": null, "quadrupole_splitting_mm_per_s": 1.64, "Vzz_1e21_V_per_m2": 13.5, "asymmetry": 0.96, "Vzz_axis": "along b"}}}, "structure": {"cell": {"a": 4.534, "b": 4.514, "c": 10.657}, "sites": [["Ba", "2a", 0, 0, 0], ["Au", "2b", 0, 0.5, 0.2459], ["Ga", "2a", 0, 0, 0.384], ["Ga", "2b", 0, 0.5, 0.7543], ["Si", "2a", 0, 0, 0.6263]], "relaxed_in": "r²SCAN", "starting_structure": "a calculated one from the Alexandria database"}, "ground_state": {"method": "r²SCAN", "program": "dft", "energy_above_hull_meV_per_atom": 57, "magnetic_order": "none"}, "notes_on_the_results": {"notes": ["The parameters are for atoms at rest. Velocities are for the γ ray of 77.3 keV. The splitting has the sign of eQVzz, for the ground level's tabulated quadrupole moment Q of +547 mb (Stone, IAEA, INDC(NDS)-0833, 2021).", "At Au the isomer shift comes out as +3.21 mm/s.", "By Löwdin's projections in the DFT code, Au's d orbitals hold 9.58 electrons, and dxy + dx²−y² − (dxz + dyz)/2 − dz² is −0.03, with z along the axis of Vzz. These counts move charge from anions to cations, so they compare only between sites with like neighbours, and to about 0.03 electron. A positive imbalance makes Vzz more positive, but uneven p orbitals, which aren't counted, often outweigh it.", "The isomer shift is against a source in Pt, from the density at the nucleus by a straight line that is fitted to the measured shifts of 12 sites. It misses those by nearly a fifth of their range, so the shift isn't given as a value."]}, "run_times": {"this_property": ["r²SCAN single point with electric field gradients (5 atoms, 3,888 k-points): 2.9 min on 4 vCPUs (Intel Xeon).", "r²SCAN single point with electric field gradients on a coarser k-mesh as a check (5 atoms, 1,600 k-points): 42 s on 4 vCPUs (Intel Xeon).", "r²SCAN single point (5 atoms, 864 k-points): 35 s on 4 vCPUs (AMD EPYC).", "Together these used 17 vCPU-minutes."]}}